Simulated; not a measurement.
{"material": "Ag(001) on TaN-ended Ta₂N(−12−11) (ε-Fe₂N structure)", "family": "metal films on conducting carbides and nitrides", "design": {"metal": "Ag(001)", "substrate": "Ta2N(-12-11):TaN"}, "interface": "Ag(001) on TaN-ended Ta₂N(−12−11) (ε-Fe₂N structure)", "metal_structure": "fcc", "model": "A clean film on a clean face, at 0 K. It is strained to a common cell with at least six of its atoms to a layer, and never to a smaller one or a multiple of that, even where the two lattices match, so it usually meets the face at many different sites. The work of adhesion is the work to part them, or twice the metal's surface energy if that is less. The contact angle follows from it by the Young–Dupré equation.", "method": "r²SCAN+rVV10 with PAW at 450 eV, in the DFT code. The learned potential PET-MAD searched for the face's reconstruction and the film's placing, and DFT relaxed the lowest that it found, with the ceramic's lower half held and the film's outer layers rigid. There is no dipole correction. Each material's crystal and surface energy, and an insulator's band edges, were calculated once beforehand, and aren't among this design's timed runs.", "check_against_measurements": {"summary": "The work of adhesion was compared with published wetting, mostly read at second hand (Samsonov 1980, Xiao 1996, Nicholas 1998, Frage 2002, and others). Nearly all is of liquid drops, whose works were divided by 0.78, the median ratio of the liquids' measured tensions to the calculated surface energies. Only six pairs on these crystals were scored, too few for a verdict. Changes between Ag, Cu, Co and Ni on TiN were 0.89 J/m² off, against 1.68 for predicting none. The one change of substrate was 2.7 J/m² off, against a single doubtful angle for Co on ZrN, so the least change is supported only for a change of metal. On TiN and TiC, Ag, Cu, Co and Sn came out 0.5 to 1.2 J/m² too high. Pairs that reacted in the laboratory or were disputed were left out, though some are allowed here, such as Co on TiC. The angle was not scored, and the height is unchecked. Those six are all on the rock salt structure. Two that were found later, Cu on Mo₂C and Ag on Ti₂SnC, were missed by 0.1 and 0.2 J/m². The second was calculated to wet fully, so its value is just twice silver's surface energy. The other structures are unchecked, as are films of Sb, Bi and compounds.", "properties": {"work of adhesion": {"bar": "missed, with an error in a change of 1.30 J/m² where at most 0.45 was allowed, on 4 independent changes where 8 were needed", "least_change_taken_as_resolved": "1.5 J/m²"}}}, "warnings": ["This face's ending names its highest atoms, or an ionic crystal's highest cation, which needn't make up its whole outer plane."], "work_of_adhesion_J_per_m2": 2.59, "work_to_part_J_per_m2": 2.73, "work_to_part_before_sides_relax_J_per_m2": 3.06, "work_to_part_by_PET_MAD_J_per_m2": 2.39, "given_back_as_sides_relax_J_per_m2": {"film": 0.13, "ceramic": 0.2}, "contact_angle_degrees": 0, "metal_surface_energy_J_per_m2": 1.29, "ceramic_surface_energy_mean_of_both_faces_J_per_m2": 2.78, "first_layer_above_highest_ceramic_atom_angstrom": 2.16, "first_layer_to_nearest_ceramic_atom": {"Ag–Ta": {"least_angstrom": 2.8, "mean_angstrom": 2.9, "film_atoms": 12, "film_atoms_near_the_least": 12, "near_means_within_angstrom": 0.35}, "Ag–N": {"least_angstrom": 2.49, "mean_angstrom": 3.21, "film_atoms": 12, "film_atoms_near_the_least": 4, "near_means_within_angstrom": 0.35}}, "in_the_top_angstrom_of_a_cell_of_the_bare_face": "2 N and 6 Ta", "area_angstrom2": 102.1, "film_principal_strains": [0.0576, -0.0312], "angle_as_laid_between_film_shortest_in_plane_bond_and_face_shortest_repeat_degrees": 39.3, "k_mesh": [3, 2, 1], "crystals": ["Ta₂N is indexed in P-31m, with a = 5.279 Å, c = 4.921 Å, as DFT relaxed it. It started from the Materials Project's entry mp-1079438, which PET-MAD relaxed first."], "structure_relaxed_by_PET_MAD": {"cell_angstrom": [[5.792, 7.075, 0.0], [-8.641, 7.075, 0.0], [0.0, 0.0, 27.533]], "elements": ["Ta", "Ta", "Ta", "Ta", "Ta", "Ta", "N", "N", "N", "N", "Ta", "Ta", "Ta", "Ta", "Ta", "Ta", "N", "N", "Ta", "Ta", "Ta", "Ta", "Ta", "Ta", "N", "N", "N", "N", "Ta", "Ta", "Ta", "Ta", "Ta", "Ta", "N", "N", "Ta", "Ta", "Ta", "Ta", "Ta", "Ta", "N", "N", "N", "N", "Ta", "Ta", "Ta", "Ta", "Ta", "Ta", "N", "N", "Ta", "Ta", "Ta", "Ta", "Ta", "Ta", "N", "N", "N", "N", "Ta", "Ta", "Ta", "Ta", "Ta", "Ta", "N", "N", "Ag", "Ag", "Ag", "Ag", "Ag", "Ag", "Ag", "Ag", "Ag", "Ag", "Ag", "Ag", "Ag", "Ag", "Ag", "Ag", "Ag", "Ag", "Ag", "Ag", "Ag", "Ag", "Ag", "Ag", "Ag", "Ag", "Ag", "Ag", "Ag", "Ag", "Ag", "Ag", "Ag", "Ag", "Ag", "Ag", "Ag", "Ag", "Ag", "Ag", "Ag", "Ag", "Ag", "Ag", "Ag", "Ag", "Ag", "Ag"], "positions_angstrom": [[-6.755, 5.419, 13.576], [0.573, 5.552, 13.577], [-1.315, 3.24, 13.603], [-2.917, 10.215, 13.64], [2.422, 7.915, 13.637], [-4.858, 7.726, 13.602], [-1.545, 5.308, 13.473], [-3.055, 12.313, 13.458], [0.34, 7.642, 13.459], [-6.929, 7.545, 13.473], [0.078, 9.769, 13.32], [1.5, 2.619, 13.312], [-3.69, 5.091, 13.312], [3.452, 5.075, 13.316], [-0.385, 0.276, 13.212], [-1.766, 7.404, 13.214], [-1.866, 1.577, 12.342], [-3.334, 8.598, 12.342], [-3.372, 2.781, 11.35], [-4.818, 9.831, 11.35], [-1.463, 5.149, 11.281], [-2.907, 12.189, 11.272], [0.485, 7.519, 11.273], [-6.76, 7.494, 11.281], [0.272, 9.654, 11.182], [1.689, 2.564, 11.174], [-3.602, 4.915, 11.175], [3.6, 4.905, 11.181], [-3.784, 7.056, 10.955], [3.419, 7.063, 10.963], [-1.878, 9.402, 10.963], [-0.445, 2.316, 10.954], [-5.736, 4.703, 10.979], [1.476, 4.697, 10.979], [-7.216, 5.896, 9.956], [0.013, 5.911, 9.956], [-0.046, 0.038, 8.975], [-1.471, 7.113, 8.975], [0.46, 9.472, 8.974], [1.884, 2.397, 8.974], [-3.403, 4.754, 8.974], [3.814, 4.754, 8.974], [-3.608, 6.893, 8.788], [3.608, 6.893, 8.788], [-1.678, 9.251, 8.788], [-0.253, 2.177, 8.788], [-1.838, 11.378, 8.619], [-0.414, 4.303, 8.619], [-5.725, 6.631, 8.619], [1.492, 6.631, 8.619], [-2.381, 1.95, 8.574], [-3.805, 9.024, 8.574], [1.892, 10.266, 7.622], [-5.324, 10.266, 7.622], [-5.412, 4.431, 6.736], [1.805, 4.431, 6.736], [-3.42, 6.739, 6.606], [3.796, 6.739, 6.606], [-1.487, 9.098, 6.606], [-0.062, 2.023, 6.606], [-1.685, 11.241, 6.297], [-0.261, 4.166, 6.297], [-5.561, 6.509, 6.298], [1.656, 6.509, 6.298], [1.37, 8.58, 6.499], [-5.846, 8.58, 6.499], [-2.348, 4.039, 6.504], [-3.772, 11.113, 6.504], [-7.742, 6.339, 6.347], [-0.525, 6.339, 6.347], [5.266, 7.505, 5.5], [-1.951, 7.505, 5.5], [-1.435, 14.434, 15.959], [0.774, 12.582, 15.841], [2.296, 10.206, 15.554], [-3.996, 15.607, 15.788], [-3.389, 12.104, 15.976], [-1.203, 10.263, 15.878], [0.476, 8.01, 15.974], [-5.927, 13.305, 15.876], [0.612, 16.962, 15.556], [2.715, 14.988, 15.79], [4.381, 12.716, 15.966], [-2.018, 17.99, 15.844], [-1.742, 16.248, 18.0], [0.603, 14.681, 17.821], [2.536, 12.658, 18.0], [4.522, 10.655, 17.814], [-3.671, 13.911, 18.007], [-1.359, 12.268, 17.903], [0.671, 10.328, 17.948], [2.655, 8.384, 17.852], [-5.618, 11.462, 17.951], [-3.331, 9.889, 17.856], [-1.346, 7.936, 18.008], [0.718, 5.989, 17.905], [-1.64, 14.148, 19.995], [0.52, 12.379, 19.995], [2.68, 10.61, 19.995], [-3.801, 15.916, 19.995], [-3.571, 11.789, 19.995], [-1.411, 10.021, 19.995], [0.749, 8.252, 19.995], [-5.732, 13.558, 19.995], [0.29, 16.506, 19.995], [2.451, 14.737, 19.995], [4.611, 12.969, 19.995], [-1.87, 18.275, 19.995], [-1.755, 16.211, 22.033], [0.405, 14.442, 22.033], [2.565, 12.674, 22.033], [4.726, 10.905, 22.033], [-3.686, 13.853, 22.033], [-1.526, 12.084, 22.033], [0.635, 10.316, 22.033], [2.795, 8.547, 22.033], [-5.617, 11.495, 22.033], [-3.456, 9.726, 22.033], [-1.296, 7.957, 22.033], [0.864, 6.189, 22.033]]}, "structure_relaxed_by_DFT": {"cell_angstrom": [[5.792, 7.075, 0.0], [-8.641, 7.075, 0.0], [0.0, 0.0, 27.533]], "elements": ["Ta", "Ta", "Ta", "Ta", "Ta", "Ta", "N", "N", "N", "N", "Ta", "Ta", "Ta", "Ta", "Ta", "Ta", "N", "N", "Ta", "Ta", "Ta", "Ta", "Ta", "Ta", "N", "N", "N", "N", "Ta", "Ta", "Ta", "Ta", "Ta", "Ta", "N", "N", "Ta", "Ta", "Ta", "Ta", "Ta", "Ta", "N", "N", "N", "N", "Ta", "Ta", "Ta", "Ta", "Ta", "Ta", "N", "N", "Ta", "Ta", "Ta", "Ta", "Ta", "Ta", "N", "N", "N", "N", "Ta", "Ta", "Ta", "Ta", "Ta", "Ta", "N", "N", "Ag", "Ag", "Ag", "Ag", "Ag", "Ag", "Ag", "Ag", "Ag", "Ag", "Ag", "Ag", "Ag", "Ag", "Ag", "Ag", "Ag", "Ag", "Ag", "Ag", "Ag", "Ag", "Ag", "Ag", "Ag", "Ag", "Ag", "Ag", "Ag", "Ag", "Ag", "Ag", "Ag", "Ag", "Ag", "Ag", "Ag", "Ag", "Ag", "Ag", "Ag", "Ag", "Ag", "Ag", "Ag", "Ag", "Ag", "Ag"], "positions_angstrom": [[-6.768, 5.424, 13.536], [0.561, 5.56, 13.536], [-1.31, 3.252, 13.55], [-2.913, 10.217, 13.596], [2.414, 7.91, 13.594], [-4.874, 7.713, 13.55], [-1.584, 5.304, 13.463], [-3.071, 12.329, 13.441], [0.314, 7.648, 13.44], [-6.94, 7.579, 13.464], [0.076, 9.768, 13.252], [1.499, 2.629, 13.255], [-3.708, 5.083, 13.254], [3.447, 5.068, 13.254], [-0.387, 0.277, 13.196], [-1.775, 7.397, 13.196], [-1.878, 1.577, 12.341], [-3.343, 8.602, 12.341], [-3.376, 2.788, 11.311], [-4.826, 9.832, 11.311], [-1.457, 5.156, 11.256], [-2.909, 12.189, 11.253], [0.482, 7.519, 11.252], [-6.769, 7.483, 11.256], [0.272, 9.661, 11.159], [1.687, 2.57, 11.156], [-3.613, 4.912, 11.156], [3.59, 4.898, 11.16], [-3.811, 7.062, 10.944], [3.394, 7.067, 10.95], [-1.893, 9.427, 10.95], [-0.461, 2.341, 10.944], [-5.732, 4.699, 10.927], [1.476, 4.689, 10.927], [-7.211, 5.889, 9.95], [0.02, 5.906, 9.95], [-0.046, 0.038, 8.975], [-1.471, 7.113, 8.975], [0.46, 9.472, 8.974], [1.884, 2.397, 8.974], [-3.403, 4.754, 8.974], [3.814, 4.754, 8.974], [-3.608, 6.893, 8.788], [3.608, 6.893, 8.788], [-1.678, 9.251, 8.788], [-0.253, 2.177, 8.788], [-1.838, 11.378, 8.619], [-0.414, 4.303, 8.619], [-5.725, 6.631, 8.619], [1.492, 6.631, 8.619], [-2.381, 1.95, 8.574], [-3.805, 9.024, 8.574], [1.892, 10.266, 7.622], [-5.324, 10.266, 7.622], [-5.412, 4.431, 6.736], [1.805, 4.431, 6.736], [-3.42, 6.739, 6.606], [3.796, 6.739, 6.606], [-1.487, 9.098, 6.606], [-0.062, 2.023, 6.606], [-1.685, 11.241, 6.297], [-0.261, 4.166, 6.297], [-5.561, 6.509, 6.298], [1.656, 6.509, 6.298], [1.37, 8.58, 6.499], [-5.846, 8.58, 6.499], [-2.348, 4.039, 6.504], [-3.772, 11.113, 6.504], [-7.742, 6.339, 6.347], [-0.525, 6.339, 6.347], [5.266, 7.505, 5.5], [-1.951, 7.505, 5.5], [-1.528, 14.331, 15.908], [0.756, 12.584, 15.761], [2.276, 10.218, 15.457], [-4.02, 15.603, 15.702], [-3.414, 12.073, 15.907], [-1.185, 10.279, 15.802], [0.499, 8.037, 15.906], [-5.941, 13.282, 15.802], [0.589, 16.972, 15.46], [2.71, 15.01, 15.703], [4.449, 12.818, 15.905], [-2.027, 17.999, 15.761], [-1.761, 16.241, 17.871], [0.57, 14.679, 17.698], [2.535, 12.675, 17.87], [4.524, 10.693, 17.696], [-3.694, 13.904, 17.895], [-1.396, 12.227, 17.836], [0.68, 10.338, 17.843], [2.668, 8.417, 17.77], [-5.63, 11.445, 17.843], [-3.356, 9.874, 17.772], [-1.348, 7.957, 17.894], [0.748, 6.032, 17.835], [-1.645, 14.155, 19.845], [0.515, 12.386, 19.845], [2.675, 10.617, 19.845], [-3.806, 15.923, 19.845], [-3.576, 11.796, 19.845], [-1.416, 10.028, 19.845], [0.744, 8.259, 19.845], [-5.736, 13.565, 19.845], [0.285, 16.513, 19.845], [2.446, 14.744, 19.845], [4.606, 12.976, 19.845], [-1.875, 18.282, 19.845], [-1.76, 16.218, 21.883], [0.4, 14.45, 21.883], [2.56, 12.681, 21.883], [4.721, 10.912, 21.883], [-3.691, 13.86, 21.883], [-1.531, 12.091, 21.883], [0.63, 10.323, 21.883], [2.79, 8.554, 21.883], [-5.622, 11.502, 21.883], [-3.461, 9.733, 21.883], [-1.301, 7.964, 21.883], [0.859, 6.196, 21.883]]}, "work_of_adhesion_is_capped": "The calculated work to part is larger than the metal's own work of cohesion, so the work of adhesion is the latter. The work to part is the interface's, and a margin of under about 0.1 J/m² doesn't settle which would break first.", "run_times": ["search of a film's placings with PET-MAD (120 atoms): 108 s on 16 vCPUs (AMD EPYC).", "r²SCAN+rVV10 relaxation of a slab, 5 runs (48 to 120 atoms): 35 to 502 s each on 16 vCPUs (AMD EPYC, Intel Xeon)."]}